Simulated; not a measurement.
{"material": "CaSi₂ on GaN(000-1)", "family": "contacts to nitride semiconductors", "design": {"semiconductor": "GaN", "face": "(000-1)", "contact": "CaSi2"}, "name": "CaSi₂ on GaN(000-1)", "semiconductor": "GaN", "semiconductor_face": "(000-1)", "contact": "CaSi2", "contact_structure": "CaSi₂ type", "contact_space_group": "R-3m", "spin": "none, so any magnetic order is left out", "terminating_element": null, "segregated_element": null, "method": "Periodic cells of alternating semiconductor and contact, each with two interfaces and its own orientation of the contact, which takes the strain. The learned potential PET-MAD chose each cell's endings and arrangement. Our DFT code then relaxed all but the semiconductor's middle in r²SCAN (PAW, 480 eV). A barrier joins r²SCAN's Fermi level to the bulk's HSE06 band edges through the electrostatic potential in that middle, with spin–orbit coupling in the valence edge. It is the named face's, and the interface energy is the mean of that face's and the opposite one's. The interface energy is against the bulk semiconductor and the strained contact, whose strain energy is the learned potential's, at the chemical potentials given, which are in the middle of any range that is left free, and against the pure element for any added atoms. That with no reservoir has each cell at the potentials that favour it least, of those that the two crystals allow. A relaxation has settled once its forces are under 0.12 eV/Å and the next step promises under 0.03 eV, or once they are under 0.35 eV/Å and two steps have gained under 0.03 eV.", "check_against_measurements": {"summary": "This method failed its comparison with measurements on such contacts. Against published electron barriers of 13 contacts on GaN and AlN, it was 1.16 eV off (root mean square), though studies of n-type and p-type layers differ by more than that among themselves. Within one study, the difference between two contacts was 1.00 eV off, which is worse than the 0.42 eV of predicting none. AlGaN₂, BN, most compounds and interface energies are unchecked. That comparison came before the search was made to favour stoichiometric faces, and a rerun of most of its cases was still worse than predicting none. The calculated gaps of GaN and AlN are 3.15 and 5.61 eV, against a measured 3.43 (Liu et al., MRS Proceedings) and 6.02 (Physical Review B 82, 075208, 2010). So these values are this method's, and aren't known to be a real contact's.", "properties": {}}, "notes": ["on this polar face the barrier is rough, as the potential's slope in the semiconductor's middle is followed in a straight line to the face", "every interface is clean and at 0 K; the search lets the outer 3 to 4 Å of each crystal mix, which for a reactive metal can take up most or all of the contact, as that may be only 11 Å thick", "the search is short and can miss the lowest arrangement, and the barriers have no image lowering or band bending", "the k-mesh is shifted to leave out the zone's centre, so states at a band's very edge aren't sampled; a negative barrier means that the Fermi level lies in the band, and its size is rough", "VASP supplied the band edges' small steps from the k-mesh to the true extrema, and the spin–orbit shift", "in choosing the cells, any more or less N than a stoichiometric face has was priced at whichever end of the semiconductor's range of chemical potentials favours it least", "the search could add or remove outer atoms, so the element that meets the contact needn't be the one that usually ends this face"], "caution": "Some of these results are doubtful; see the notes after them.", "electron_barrier_eV": 0.73, "hole_barrier_eV": 2.43, "hse06_band_gap_eV": 3.15, "interface_energy_J_per_m2": 0.8, "interface_energy_with_no_reservoir_J_per_m2": 1.54, "values_are": "means over the cells", "cells_without_a_result": 0, "barrier_standard_error_eV": 0.27, "barrier_standard_error_is": "from the 0.27 eV by which such a contact's cells usually scatter", "chemical_potentials_against_the_elements_eV": {"Ga": -0.65, "N": -0.65, "Ca": -0.65, "Si": -0.32}, "cells": [{"contact_face": "(0001)", "contact_strains_percent": [-4.8, -4.8], "area_angstrom2": 35.2, "formula": "Ca13Ga35N36Si18", "electron_barrier_eV": 0.73, "hole_barrier_eV": 2.43, "interface_energy_J_per_m2": 0.8, "rough_electron_barrier_at_the_opposite_face_eV": 2.57, "depth_of_the_deepest_atom_whose_bonding_differs_from_the_bulks_angstrom": 5.2, "k_mesh": [6, 6, 1], "largest_force_eV_per_angstrom": 0.082, "relaxation_settled": true, "thickest_mixed_layer_angstrom": 1.7, "contact_atoms": 31, "contact_atoms_over_3.6_angstrom_from_the_semiconductors": 24, "structure_from_the_learned_potential": {"lattice_angstrom": [[6.377, 0.0, 0.0], [3.188, 5.523, 0.0], [-1.41, -1.65, 42.041]], "species": ["Si", "Si", "Si", "Si", "Si", "Si", "Ca", "Ca", "Ca", "N", "N", "N", "Ga", "Ga", "Ga", "N", "Ca", "N", "N", "N", "Ga", "Ga", "N", "Ga", "Ga", "Ga", "Ga", "Ga", "Ga", "N", "N", "N", "N", "Ga", "Ga", "Ga", "Ga", "N", "N", "N", "N", "Ga", "Ga", "Ga", "Ga", "N", "N", "N", "N", "Ga", "Ga", "Ga", "Ga", "N", "N", "N", "N", "Ga", "Ga", "Ga", "Ga", "N", "N", "N", "N", "Ga", "Ga", "Ga", "Ga", "N", "N", "N", "N", "Ga", "Ga", "Ga", "Ga", "N", "N", "N", "N", "Ca", "Ca", "Ca", "Si", "Si", "Si", "Si", "Si", "Si", "Ca", "Ca", "Ca", "Si", "Si", "Si", "Si", "Si", "Si", "Ca", "Ca", "Ca"], "cartesian_positions_angstrom": [[6.688, -0.202, -16.706], [6.708, 3.484, -16.632], [3.525, 1.674, -16.626], [2.411, -0.186, -15.698], [5.683, 1.606, -15.635], [8.831, 3.538, -15.611], [6.515, 3.572, -13.435], [3.552, 1.612, -13.532], [7.0, -0.383, -12.918], [4.459, 2.936, -11.817], [2.885, 0.212, -11.786], [7.638, 2.952, -11.556], [2.847, 2.046, -10.875], [7.567, 4.821, -10.918], [5.986, 2.084, -10.92], [6.085, 0.171, -10.841], [4.831, 4.58, -10.103], [2.697, 2.135, -8.924], [5.759, 2.352, -8.943], [4.039, -0.636, -8.941], [5.718, 0.385, -8.779], [7.46, 3.062, -8.14], [7.12, -0.424, -7.734], [2.748, 0.442, -7.817], [4.184, 2.931, -7.816], [0.127, -0.071, -5.582], [1.51, 2.81, -5.627], [3.218, 0.046, -5.49], [4.759, 2.715, -5.492], [4.885, 0.863, -4.89], [6.32, 3.715, -4.848], [1.59, 0.966, -4.865], [3.147, 3.664, -4.865], [4.783, 0.92, -2.917], [6.377, 3.682, -2.917], [1.594, 0.92, -2.917], [3.188, 3.682, -2.917], [0.0, 0.0, -2.277], [1.594, 2.761, -2.277], [3.188, 0.0, -2.277], [4.783, 2.761, -2.277], [0.0, 0.0, -0.32], [1.594, 2.761, -0.32], [3.188, 0.0, -0.32], [4.783, 2.761, -0.32], [4.783, 0.92, 0.32], [6.377, 3.682, 0.32], [1.594, 0.92, 0.32], [3.188, 3.682, 0.32], [4.783, 0.92, 2.277], [6.377, 3.682, 2.277], [1.594, 0.92, 2.277], [3.188, 3.682, 2.277], [0.0, 0.0, 2.917], [1.594, 2.761, 2.917], [3.188, 0.0, 2.917], [4.783, 2.761, 2.917], [0.001, 0.003, 4.865], [1.591, 2.766, 4.866], [3.19, -0.001, 4.866], [4.787, 2.766, 4.866], [4.782, 0.923, 5.503], [6.377, 3.684, 5.525], [1.595, 0.923, 5.503], [3.188, 3.683, 5.503], [4.772, 0.932, 7.447], [3.187, 3.672, 7.447], [1.606, 0.929, 7.447], [6.377, 3.685, 7.486], [9.565, 5.526, 8.07], [3.19, 0.016, 8.108], [1.604, 2.757, 8.108], [4.77, 2.76, 8.108], [6.38, 0.005, 9.975], [3.194, 0.001, 10.06], [7.966, 2.766, 10.06], [4.785, 2.772, 10.06], [6.377, 3.687, 10.603], [1.588, 0.911, 10.821], [3.18, 3.698, 10.822], [4.797, 0.928, 10.822], [3.176, 1.847, 12.468], [9.546, 5.528, 12.644], [6.351, 3.686, 12.828], [4.226, 0.011, 14.894], [4.225, 3.675, 14.897], [7.43, 1.846, 14.894], [9.546, 5.527, 15.884], [3.168, 1.843, 15.896], [6.357, 3.685, 15.915], [7.42, 5.531, 18.078], [7.42, 1.844, 18.077], [4.228, 3.688, 18.078], [5.292, 1.847, 20.202], [8.479, 3.688, 20.198], [2.104, 0.007, 20.203], [6.355, 3.688, 21.089], [6.354, 0.005, 21.088], [3.165, 1.85, 21.089], [7.416, 5.531, 23.222], [7.414, 1.84, 23.22], [4.235, 3.688, 23.221]]}, "structure_relaxed_in_r2scan": {"lattice_angstrom": [[6.377, 0.0, 0.0], [3.188, 5.523, 0.0], [-1.401, -1.654, 42.005]], "species": ["Si", "Si", "Si", "Si", "Si", "Si", "Ca", "Ca", "Ca", "N", "N", "N", "Ga", "Ga", "Ga", "N", "Ca", "N", "N", "N", "Ga", "Ga", "N", "Ga", "Ga", "Ga", "Ga", "Ga", "Ga", "N", "N", "N", "N", "Ga", "Ga", "Ga", "Ga", "N", "N", "N", "N", "Ga", "Ga", "Ga", "Ga", "N", "N", "N", "N", "Ga", "Ga", "Ga", "Ga", "N", "N", "N", "N", "Ga", "Ga", "Ga", "Ga", "N", "N", "N", "N", "Ga", "Ga", "Ga", "Ga", "N", "N", "N", "N", "Ga", "Ga", "Ga", "Ga", "N", "N", "N", "N", "Ca", "Ca", "Ca", "Si", "Si", "Si", "Si", "Si", "Si", "Ca", "Ca", "Ca", "Si", "Si", "Si", "Si", "Si", "Si", "Ca", "Ca", "Ca"], "cartesian_positions_angstrom": [[6.669, -0.177, -16.651], [6.69, 3.503, -16.593], [3.509, 1.696, -16.594], [2.4, -0.164, -15.695], [5.662, 1.63, -15.61], [8.811, 3.553, -15.599], [6.459, 3.624, -13.381], [3.505, 1.646, -13.524], [6.984, -0.366, -12.898], [4.468, 2.932, -11.828], [2.905, 0.188, -11.813], [7.656, 2.93, -11.585], [2.859, 2.034, -10.873], [7.582, 4.801, -10.91], [5.997, 2.076, -10.918], [6.095, 0.162, -10.843], [4.843, 4.57, -10.095], [2.691, 2.132, -8.932], [5.769, 2.343, -8.941], [4.043, -0.649, -8.936], [5.728, 0.375, -8.77], [7.463, 3.052, -8.123], [7.156, -0.449, -7.762], [2.742, 0.432, -7.829], [4.183, 2.932, -7.829], [0.131, -0.073, -5.565], [1.521, 2.807, -5.63], [3.22, 0.044, -5.491], [4.762, 2.716, -5.493], [4.883, 0.865, -4.882], [6.325, 3.712, -4.852], [1.598, 0.966, -4.861], [3.153, 3.66, -4.86], [4.783, 0.92, -2.917], [6.377, 3.682, -2.917], [1.594, 0.92, -2.917], [3.188, 3.682, -2.917], [0.0, 0.0, -2.277], [1.594, 2.761, -2.277], [3.188, 0.0, -2.277], [4.783, 2.761, -2.277], [0.0, 0.0, -0.32], [1.594, 2.761, -0.32], [3.188, 0.0, -0.32], [4.783, 2.761, -0.32], [4.783, 0.92, 0.32], [6.377, 3.682, 0.32], [1.594, 0.92, 0.32], [3.188, 3.682, 0.32], [4.783, 0.92, 2.277], [6.377, 3.682, 2.277], [1.594, 0.92, 2.277], [3.188, 3.682, 2.277], [0.0, 0.0, 2.917], [1.594, 2.761, 2.917], [3.188, 0.0, 2.917], [4.783, 2.761, 2.917], [0.002, 0.002, 4.861], [1.593, 2.764, 4.862], [3.191, -0.001, 4.862], [4.787, 2.765, 4.862], [4.784, 0.923, 5.508], [6.379, 3.684, 5.527], [1.597, 0.922, 5.508], [3.19, 3.683, 5.508], [4.772, 0.929, 7.448], [3.185, 3.67, 7.448], [1.605, 0.926, 7.448], [6.376, 3.683, 7.483], [9.564, 5.524, 8.079], [3.19, 0.013, 8.111], [1.602, 2.754, 8.111], [4.77, 2.758, 8.111], [6.38, 0.003, 9.984], [3.195, -0.005, 10.067], [7.962, 2.762, 10.066], [4.787, 2.772, 10.065], [6.378, 3.684, 10.624], [1.588, 0.903, 10.828], [3.176, 3.698, 10.829], [4.801, 0.928, 10.83], [3.179, 1.847, 12.45], [9.545, 5.526, 12.649], [6.353, 3.687, 12.842], [4.226, 0.011, 14.893], [4.227, 3.675, 14.896], [7.431, 1.845, 14.894], [9.548, 5.524, 15.866], [3.17, 1.842, 15.876], [6.359, 3.681, 15.898], [7.421, 5.527, 18.051], [7.421, 1.841, 18.062], [4.227, 3.684, 18.061], [5.289, 1.843, 20.166], [8.478, 3.691, 20.171], [2.108, 0.006, 20.168], [6.35, 3.686, 21.095], [6.357, 0.01, 21.095], [3.163, 1.852, 21.096], [7.411, 5.54, 23.252], [7.409, 1.852, 23.26], [4.226, 3.697, 23.254]]}}], "notes_on_the_results": {"notes": ["in its cell the two crystals have mixed, so the interface isn't abrupt: the barrier there is that of the mixed layer found, and not of the contact's own crystal and face, and the interface energy includes the heat of that reaction, as far as this thin cell and short search let it go", "the search could add or remove atoms at the chemical potentials given, as if from a reservoir, and the interface energy includes what that gained; had the two crystals been their only source, with pure elements left over, the same cells would give 1.54 J/m², or less if those elements reacted in turn"]}, "run_times": ["structure search with the learned potential PET-MAD (102 atoms): 674 s on 16 vCPUs (AMD EPYC).", "r²SCAN relaxation in our DFT code (102 atoms): 66 s on 16 vCPUs (Intel Xeon).", "r²SCAN single point in our DFT code (102 atoms): 333 s on 16 vCPUs (Intel Xeon)."]}